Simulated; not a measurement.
{"film": "amorphous In–Ga oxide (In:Ga = 1:1)", "defect": "one added H", "method": "Plane-wave PAW DFT in VASP 6.6.1, with the potentials In_d, Ga_d_GW, Zn, O and H, at 450 eV, in a periodic amorphous cell of about 72 metal atoms, made self-consistent at the one k-point (¼, ¼, ¼). Each run begins with a rough one in PBEsol, which in a charged cell gives a BRMIX warning, as it starts from neutral atoms. Every run is a single point at a structure that r²SCAN relaxed in our DFT code, in a cell that a learned potential had quenched. A defect's structure is a minimum from a search about one site. It needn't be the lowest there, nor its charge the stable one. The cell has one defect for about 100 O, and a uniform background cancels any charge. Its O are matched to the perfect film's by the least movement, which also names any vacant site, and a distance from the defect is from the nearest of that site and its H. r²SCAN and LAK are meta-GGAs, and HSE06 is a screened hybrid. A shift is a core electron's binding energy, as XPS sees it, less its element's mean in the perfect cell. An initial-state shift has no hole, and is that of the depth of r²SCAN's 1s level, for the metals too. A shift with the hole comes from the cost in total energy of taking an electron from one atom's O 1s, In 3d, Ga 2p or Zn 2p shell and out of the cell, while the valence electrons relax, without spin, and the atoms and the other core electrons are held. That cost less the 1s level's depth is set against its mean over eight O, or two atoms of that metal, drawn at random from the perfect cell, and the difference is added to the initial-state shift. A defect's cell is aligned with the perfect one on the levels of the half of the atoms that lie furthest from the defect. The atoms described are any hydroxyl's O, the nearest metal to any H on metal and, where electrons are trapped, the nearby metal or pair of metals whose spheres gain most s electrons in r²SCAN. Beside an H, those must also match the metals that hold the electrons in our DFT code. If that leaves no O or no metal, the most changed one is added, which is that within 4 Å whose 1s level the defect moves most, up or down. In, Ga and Zn count as bonded to O within 2.65, 2.35 and 2.5 Å, and to H within 2.45, 2.2 and 2.25, and H to O within 1.3.", "film's_making": "The film is modelled by 8 cubic, periodic and stoichiometric cells of 180 atoms, with no surface and no hydrogen of their own. A learned potential cooled each from a melt, at 10 K/ps from 1,900 to 700 K, at no pressure. r²SCAN relaxed the cells to zero pressure, though a cube keeps a shear stress of about 1 GPa, and aged them: it put a vacancy (neutral, and +2) or a proton at each O, or a hydride beside each metal atom, relaxed, undid that and relaxed again, and kept any form that was over 0.04 eV lower with no O–O or metal–metal bond. A wider search can still find lower ones. A sputtered or ALD film isn't made so, and its structure may differ.", "known_errors": "An initial-state shift can have the wrong sign beside a defect: in our first 450 or so defects, r²SCAN's hole added 0.4 to 1.0 eV at a hydroxyl, and took 0.3 to 1.0 eV from a metal with trapped electrons, 0.2 ± 0.1 from a hydride's metal and 0.1 ± 0.2 from an O beside a vacancy. Beside a charged defect that was alone, with no free carriers, the shifts would be roughly 0.2 eV higher for each positive charge and lower for each negative one, which can be 100% of them, and that isn't added. The few drawn atoms leave the zero of the shifts with a hole unsure by about 0.04 eV, or 8% of a shift of 0.5 eV. In five defects' cells, a cutoff of 600 eV or four k-points moved r²SCAN's shifts by at most 0.01 eV, or 2% of their mean size. Between gases, such shifts were within about 5% of those of PySCF with all electrons, though each metal had only two or three gases. No larger cell was tried, and no second code has repeated a film.", "lab_check": "Against hydroxyls' measured O 1s shifts in eight crystalline hydroxides and oxyhydroxides, r²SCAN's were 14% (0.16 eV) off on average, mostly too small, which passes our bar of 25%. LAK's and HSE06's were 12% off. In amorphous InGaZnO₄, ZnGa₂O₄ and ZnAl₂O₄, seven separations of O 1s from a metal's line, less the same in that metal's own oxide, were 92% (0.23 eV) off in r²SCAN, which misses that bar, though the sources themselves scatter by 0.1 to 0.3 eV. The shifts of metal–metal bonds in GaSe and InSe had the right sign and were 33% too small, but are too few for a test. No shift at a vacancy or a hydride was checked.", "series": "XPS shifts: added H atoms in amorphous In–Ga oxide (In:Ga = 1:1)", "cell": {"name": "cell 1, site 124", "atoms_with_no_defect": "In36 Ga36 O108", "side_Å": 13.14, "film's_density_g/cm³": 6.02}, "charge": "+1", "hydrogen_is": "a hydroxyl", "atoms_within_4_Å_of_the_defect_or_described_below,_by_their_numbers_in_this_cell,_xyz_in_Å": "H 180: 0.00 0.00 0.00; O 165: -0.77 -0.08 -0.65; O 128: 1.05 0.39 1.14; Ga 67: -1.67 -1.81 -0.63; O 132: 0.20 -2.24 -1.39; In 16: -0.49 0.83 2.56; Ga 70: 1.57 2.14 0.66; O 124: 2.00 0.56 -1.79; In 20: -2.43 1.18 -0.49; Ga 51: 0.90 -0.85 -2.48; O 166: 0.92 -2.72 1.52; O 119: -3.19 -0.75 0.18; O 159: -2.23 1.87 1.59; In 17: 2.20 -1.14 2.34; O 131: 0.41 2.82 2.00; Ga 48: 1.12 -3.38 -0.21; O 151: -1.95 -0.54 2.98; O 148: 1.34 3.28 -0.82; O 154: -0.18 0.03 -3.67; O 77: -1.82 3.22 -0.84; O 110: -2.07 -3.19 0.64; O 162: 0.55 -0.82 3.79; In 29: 3.91 0.24 -0.69; O 158: 3.39 2.03 0.51", "atoms": [{"line": "O 1s of atom 165", "is": "a hydroxyl's O", "neighbours_(and_how_many_O_each_metal_has)": "Ga at 1.96 Å (5 O), In at 2.09 Å (6 O); H at 1.008 Å", "from_the_defect_Å": 1.01, "in_the_perfect_film": "Ga at 1.88 Å (5 O), In at 2.05 Å (6 O), In at 2.32 Å (7 O)", "moved_from_there_Å": 0.63, "initial-state_shift_in_r²SCAN_eV": 0.58, "of_which_the_change_from_the_perfect_film_eV": 1.14, "shift_with_the_hole_eV": {"r²SCAN": 1.12, "LAK": 1.24, "HSE06": 1.12}}, {"line": "Ga 2p of atom 67", "is": "the most changed metal within 4 Å", "neighbours": "O at 1.89, 1.92, 1.96, 2.03 and 2.06 Å; nearest metal In at 3.09 Å", "from_the_defect_Å": 2.54, "in_the_perfect_film": "O at 1.88, 1.93, 1.93, 2.08 and 2.09 Å; nearest metal In at 2.96 Å", "moved_from_there_Å": 0.17, "initial-state_shift_in_r²SCAN_eV": 0.55, "of_which_the_change_from_the_perfect_film_eV": 0.31, "shift_with_the_hole_eV": {"r²SCAN": 0.53, "LAK": 0.59, "HSE06": 0.56}}], "other_atoms_within_4_Å": {"columns": "the atom (and its neighbours), its distance from the defect in Å, its initial-state shift in r²SCAN, and the change in that from the perfect film, in eV", "rows": ["O 128 (In2Ga) 1.60 0.11 0.66", "O 132 (Ga3) 2.64 0.47 0.10", "In 16 (6 O, was 7 O) 2.73 -0.11 0.09", "Ga 70 (4 O) 2.74 0.24 0.09", "O 124 (InGa2) 2.74 0.27 0.00", "In 20 (6 O) 2.74 -0.12 0.12", "Ga 51 (4 O) 2.77 0.11 0.04", "O 166 (InGa2) 3.25 0.20 0.11", "O 119 (In2Ga2) 3.29 0.13 0.30", "O 159 (In4) 3.32 0.08 0.29", "In 17 (6 O) 3.41 -0.35 0.25", "O 131 (In3Ga) 3.48 0.43 0.10", "Ga 48 (4 O) 3.57 0.08 0.07", "O 151 (InGa2) 3.60 -0.35 0.14", "O 148 (In2Ga, was In2Ga2) 3.63 0.07 -0.03", "O 154 (In2Ga) 3.67 -0.49 -0.04", "O 77 (In4) 3.79 0.09 -0.06", "O 110 (Ga3) 3.86 0.54 0.06", "O 162 (In3Ga) 3.92 -0.49 0.17", "In 29 (6 O) 3.98 0.13 -0.19", "O 158 (InGa2, was In2Ga2) 3.99 -0.03 0.05"]}, "initial-state_shifts_in_r²SCAN_of_the_cell's_107_O_other_than_a_hydroxyl's": {"mean_change_from_the_perfect_film_of_the_14_within_4_Å_eV": 0.13, "greatest_eV": {"here": 1.11, "at_the_same_sites_in_the_perfect_film": 0.97}, "number_over_+0.8_eV": {"here": 3, "at_the_same_sites_in_the_perfect_film": 2}}, "rough_addition_to_the_shifts_beside_the_defect_if_it_were_alone,_with_no_background_or_free_carriers,_as_a_point_charge_in_the_film's_calculated_static_permittivity_eV": 0.2, "mean_seconds_for_one_hole_on_16_vCPUs,_with_the_last_two_starting_from_r²SCAN's_orbitals": {"the start in PBEsol": 327, "r²SCAN": 572, "LAK": 753, "HSE06": 2788}, "run_times": ["r²SCAN ground state, with core levels and field gradients, in VASP, 2 runs (180 to 181 atoms): 801 to 832 s each on 16 vCPUs (AMD EPYC).", "single points with a core hole in r²SCAN, then LAK, then HSE06, in VASP, 2 runs (181 atoms): 4,225 to 4,660 s each on 16 vCPUs (AMD EPYC).", "LAK ground state, with core levels and field gradients, in VASP (181 atoms): 921 s on 16 vCPUs (AMD EPYC).", "HSE06 ground state, with core levels and field gradients, in VASP (181 atoms): 2,271 s on 16 vCPUs (AMD EPYC)."]}